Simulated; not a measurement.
{"material": "amorphous Zr₀.₇Nb₀.₃O₂.₁₅ on 4H-SiC", "family": "amorphous insulators on GaN and silicon carbide", "design": {"channel": "4H-SiC", "host": "Zr", "guest": "Nb", "share": 0.3, "nitrogen": 0}, "what": "one cell of amorphous Zr₀.₇Nb₀.₃O₂.₁₅", "formula": "Nb10Zr23O71", "method": "Quenched from the melt with the learned potential PET-MAD, which also gave the vibrations, and relaxed with its cell in r²SCAN (our DFT code). The gap with vibrations is from one snapshot, so its difference from the gap at rest is noisy. A gap is at Γ. It passes over one filled level for every 20 anions, and up to as many empty ones that are spread over fewer than ten atoms. The optical permittivity is from r²SCAN in VASP.", "check_against_measurements": {"summary": "Barriers for holes were compared with 18 photoemission values from three groups, mostly of simple oxides on GaN. A change of insulator within one group's values was 0.63 eV off, against 1.03 eV for predicting no change, but among the metal oxides alone it was hardly better than predicting no change. Barriers for electrons failed the same check (1.6 eV off, no better than no change), and oxynitrides, the interface's own dipole and the other properties are unchecked.", "properties": {"barrier for holes": {"bar": "missed, with an error in a change of 0.63 eV, where 0.5 was allowed and predicting no change gives 1.03", "least_change_taken_as_resolved": "0.65 eV"}}, "failed": {"barrier for electrons": "an error in a change of 1.63 eV, against a bar of 0.50 and 1.60 for predicting no change"}}, "known_limit": "Against 12 measured cases on GaN and SiC, ten of this method's conduction edges were within about 0.8 eV, as often high as low. MgO's was about 3 eV too low, and that of an oxide of Al and Ti 1.5 eV too high. So a change in the barrier for electrons between insulators was no better than predicting none.", "caveats": ["By our own rule, a cell is partly crystallised if its cations' strongest Bragg peak is over half a perfect crystal's. Glassy ones have 0.15 to 0.4 of it, and some lie between.", "The hybrid's gaps of these glasses can miss those of real films by about 2 eV either way. Silica's is 9.9 eV against a measured 8.9 (Afanas'ev and Stesmans, 2000), and MgO's barriers on GaN are 2.3 eV for holes and 0.1 for electrons, against a measured 1.2 and 2.8 (Supardan and colleagues, 2019)."], "quench_ps": 13.8, "partly_crystallised": false, "density_g_cm3": 4.641, "optical_permittivity_zz": 4.109, "gap_ev": {"r2scan": 3.943, "hse06": 5.005, "dielectric_dependent_pbe0": 5.713, "dielectric_dependent_pbe0_with_vibrations": 5.386}, "cations": {"Nb": {"anions_around": 5.6, "median_bond_angstrom": 1.975}, "Zr": {"anions_around": 6.348, "median_bond_angstrom": 2.116}}, "largest_force_left_ev_angstrom": 0.049, "structure_from_learned_potential": {"lattice_angstrom": [[11.476, 0.0, 0.0], [0.0, 11.476, 0.0], [0.0, 0.0, 11.476]], "sites_fractional": [["Nb", 0.8994, 0.9075, 0.0736], ["O", 0.4865, 0.2326, 0.7696], ["O", 0.5776, 0.1306, 0.5989], ["Nb", 0.1058, 0.5024, 0.4057], ["O", 0.942, 0.7545, 0.0416], ["O", 0.0712, 0.9267, 0.9471], ["O", 0.1167, 0.6636, 0.3491], ["O", 0.7236, 0.2504, 0.8022], ["O", 0.2116, 0.8164, 0.5336], ["O", 0.8924, 0.5054, 0.0144], ["O", 0.0283, 0.4761, 0.2224], ["O", 0.9028, 0.5318, 0.7945], ["O", 0.8377, 0.9996, 0.9444], ["O", 0.4633, 0.3736, 0.5817], ["Zr", 0.8978, 0.6641, 0.6741], ["Nb", 0.0234, 0.8801, 0.8003], ["O", 0.0109, 0.3774, 0.4472], ["O", 0.1989, 0.5011, 0.5378], ["Nb", 0.2697, 0.0482, 0.4603], ["Zr", 0.4011, 0.244, 0.2852], ["O", 0.3963, 0.8872, 0.7967], ["Nb", 0.3658, 0.2807, 0.8916], ["Zr", 0.3531, 0.9244, 0.197], ["O", 0.9842, 0.0218, 0.7343], ["O", 0.4388, 0.7671, 0.569], ["O", 0.6527, 0.5162, 0.4299], ["O", 0.1299, 0.4893, 0.974], ["Zr", 0.6532, 0.371, 0.3385], ["O", 0.8646, 0.8105, 0.7946], ["O", 0.2424, 0.2978, 0.9861], ["O", 0.6329, 0.0381, 0.8385], ["O", 0.3954, 0.9489, 0.3818], ["Zr", 0.0166, 0.6207, 0.9401], ["Zr", 0.5811, 0.6327, 0.5268], ["O", 0.244, 0.2495, 0.2083], ["Zr", 0.6067, 0.3114, 0.6588], ["O", 0.9981, 0.8967, 0.4076], ["O", 0.6826, 0.4326, 0.1682], ["Zr", 0.6181, 0.0598, 0.2255], ["Nb", 0.9195, 0.2482, 0.3801], ["O", 0.1327, 0.0631, 0.5401], ["Nb", 0.748, 0.1443, 0.9355], ["Zr", 0.7958, 0.413, 0.8767], ["Zr", 0.9652, 0.0011, 0.5606], ["O", 0.898, 0.1662, 0.5221], ["O", 0.2946, 0.6549, 0.7373], ["Zr", 0.2872, 0.5762, 0.93], ["O", 0.3601, 0.8656, 0.0327], ["O", 0.9862, 0.8246, 0.6142], ["Zr", 0.165, 0.3965, 0.1299], ["Zr", 0.2628, 0.9474, 0.9252], ["Zr", 0.5189, 0.9085, 0.4912], ["Zr", 0.7104, 0.8943, 0.7643], ["O", 0.4161, 0.5748, 0.4522], ["O", 0.5745, 0.207, 0.334], ["O", 0.2292, 0.0373, 0.0816], ["O", 0.1841, 0.703, 0.9595], ["O", 0.9958, 0.0025, 0.1592], ["O", 0.7894, 0.9844, 0.5984], ["O", 0.0442, 0.1712, 0.324], ["O", 0.6813, 0.4568, 0.7386], ["O", 0.3276, 0.5126, 0.102], ["O", 0.4781, 0.3294, 0.9973], ["O", 0.2348, 0.4617, 0.3057], ["O", 0.9836, 0.6223, 0.5209], ["O", 0.2154, 0.0193, 0.3012], ["O", 0.8326, 0.3787, 0.3105], ["Zr", 0.8526, 0.5058, 0.182], ["O", 0.541, 0.8986, 0.1964], ["O", 0.3296, 0.1956, 0.4388], ["O", 0.7062, 0.2973, 0.5087], ["O", 0.4675, 0.5894, 0.9371], ["O", 0.7891, 0.6579, 0.227], ["O", 0.4436, 0.0978, 0.1952], ["O", 0.604, 0.7645, 0.4067], ["O", 0.7912, 0.1518, 0.3217], ["O", 0.7652, 0.8986, 0.1661], ["O", 0.0434, 0.6989, 0.7853], ["O", 0.0534, 0.2486, 0.1041], ["O", 0.7217, 0.6844, 0.6441], ["O", 0.6684, 0.504, 0.9557], ["O", 0.3713, 0.9952, 0.5949], ["Nb", 0.0702, 0.7685, 0.4685], ["Zr", 0.5313, 0.4803, 0.08], ["O", 0.6428, 0.769, 0.861], ["O", 0.5776, 0.9144, 0.6579], ["O", 0.3269, 0.4213, 0.7988], ["O", 0.6616, 0.1358, 0.0697], ["Zr", 0.6021, 0.6084, 0.8219], ["O", 0.3288, 0.7557, 0.2556], ["Zr", 0.4787, 0.0545, 0.7387], ["Zr", 0.7176, 0.1146, 0.494], ["Zr", 0.3682, 0.5946, 0.2815], ["Nb", 0.1209, 0.1228, 0.1744], ["O", 0.4777, 0.4032, 0.2557], ["O", 0.186, 0.8886, 0.7572], ["O", 0.3414, 0.1033, 0.8655], ["O", 0.644, 0.9892, 0.392], ["Nb", 0.3175, 0.8034, 0.6763], ["O", 0.5307, 0.6304, 0.1922], ["O", 0.5008, 0.5843, 0.6802], ["Zr", 0.6466, 0.7572, 0.2366], ["Zr", 0.3546, 0.496, 0.6241], ["O", 0.841, 0.2681, 0.9794]]}, "structure_after_r2scan": {"lattice_angstrom": [[11.856, -0.17, -0.06], [-0.17, 10.997, -0.283], [-0.06, -0.283, 11.435]], "sites_fractional": [["Nb", 0.8914, 0.9045, 0.0712], ["O", 0.4816, 0.2226, 0.7657], ["O", 0.5835, 0.1073, 0.5891], ["Nb", 0.0942, 0.4978, 0.4125], ["O", 0.9354, 0.7469, 0.0384], ["O", 0.0745, 0.9085, 0.9439], ["O", 0.0855, 0.6581, 0.3349], ["O", 0.7221, 0.2526, 0.8048], ["O", 0.206, 0.8419, 0.506], ["O", 0.8955, 0.5065, 0.0173], ["O", 0.0131, 0.4159, 0.2437], ["O", 0.8964, 0.5314, 0.7961], ["O", 0.8445, 0.0075, 0.9478], ["O", 0.4729, 0.3716, 0.5837], ["Zr", 0.9034, 0.6624, 0.6717], ["Nb", 0.0325, 0.8911, 0.79], ["O", 0.004, 0.3724, 0.4723], ["O", 0.2019, 0.4817, 0.5255], ["Nb", 0.2659, 0.0529, 0.4673], ["Zr", 0.4019, 0.2403, 0.2937], ["O", 0.3923, 0.8689, 0.79], ["Nb", 0.37, 0.2645, 0.8907], ["Zr", 0.3601, 0.9178, 0.199], ["O", 0.9922, 0.0413, 0.7366], ["O", 0.4248, 0.7832, 0.5368], ["O", 0.639, 0.5271, 0.4436], ["O", 0.1236, 0.5111, 0.0127], ["Zr", 0.6568, 0.3743, 0.3532], ["O", 0.8747, 0.8169, 0.7864], ["O", 0.2514, 0.3333, 0.9736], ["O", 0.64, 0.0304, 0.8299], ["O", 0.4074, 0.9813, 0.3798], ["Zr", 0.0131, 0.6195, 0.9366], ["Zr", 0.5756, 0.6557, 0.5404], ["O", 0.2507, 0.2404, 0.2058], ["Zr", 0.6023, 0.3081, 0.664], ["O", 0.9847, 0.9049, 0.4024], ["O", 0.6824, 0.4214, 0.1778], ["Zr", 0.6119, 0.067, 0.2213], ["Nb", 0.9247, 0.2711, 0.356], ["O", 0.132, 0.0792, 0.5415], ["Nb", 0.7454, 0.1424, 0.9364], ["Zr", 0.7859, 0.4211, 0.8842], ["Zr", 0.966, 0.0182, 0.5617], ["O", 0.9017, 0.1678, 0.4924], ["O", 0.2751, 0.6549, 0.6815], ["Zr", 0.2911, 0.5418, 0.9433], ["O", 0.3844, 0.8492, 0.0369], ["O", 0.9915, 0.8311, 0.6071], ["Zr", 0.1646, 0.3856, 0.1365], ["Zr", 0.2662, 0.8882, 0.9309], ["Zr", 0.5244, 0.9371, 0.4903], ["Zr", 0.7189, 0.8801, 0.7445], ["O", 0.4141, 0.5673, 0.4604], ["O", 0.5665, 0.2065, 0.3464], ["O", 0.2312, 0.9976, 0.0858], ["O", 0.2178, 0.7027, 0.9324], ["O", 0.9986, 0.9858, 0.1601], ["O", 0.7943, 0.9936, 0.5995], ["O", 0.0381, 0.1766, 0.3007], ["O", 0.665, 0.4661, 0.751], ["O", 0.3367, 0.5037, 0.1139], ["O", 0.4793, 0.3173, 0.9983], ["O", 0.2214, 0.475, 0.2991], ["O", 0.9987, 0.6184, 0.5221], ["O", 0.2152, 0.0163, 0.3073], ["O", 0.8279, 0.4195, 0.3423], ["Zr", 0.8416, 0.5018, 0.1854], ["O", 0.5419, 0.8962, 0.1999], ["O", 0.3195, 0.2091, 0.4457], ["O", 0.7051, 0.3036, 0.523], ["O", 0.4613, 0.583, 0.9539], ["O", 0.7877, 0.6605, 0.2305], ["O", 0.445, 0.1012, 0.1836], ["O", 0.6061, 0.7782, 0.4161], ["O", 0.7774, 0.1913, 0.3113], ["O", 0.7621, 0.9013, 0.1618], ["O", 0.0429, 0.6967, 0.7825], ["O", 0.0787, 0.2213, 0.079], ["O", 0.7341, 0.7024, 0.6367], ["O", 0.6647, 0.5128, 0.9728], ["O", 0.3708, 0.0057, 0.602], ["Nb", 0.0631, 0.7785, 0.4545], ["Zr", 0.5327, 0.4764, 0.0922], ["O", 0.6582, 0.7701, 0.8661], ["O", 0.574, 0.8849, 0.6553], ["O", 0.336, 0.423, 0.7939], ["O", 0.6557, 0.1304, 0.0639], ["Zr", 0.5851, 0.6124, 0.8397], ["O", 0.3281, 0.7529, 0.2664], ["Zr", 0.4815, 0.0333, 0.7503], ["Zr", 0.7296, 0.1222, 0.4877], ["Zr", 0.3709, 0.5873, 0.2894], ["Nb", 0.1311, 0.1034, 0.1709], ["O", 0.4771, 0.4034, 0.263], ["O", 0.1871, 0.8915, 0.7455], ["O", 0.3506, 0.091, 0.8804], ["O", 0.6587, 0.9919, 0.3799], ["Nb", 0.3103, 0.8089, 0.6474], ["O", 0.5343, 0.632, 0.2039], ["O", 0.4918, 0.6069, 0.6892], ["Zr", 0.651, 0.7662, 0.2488], ["Zr", 0.3549, 0.4917, 0.6159], ["O", 0.826, 0.28, 0.9933]]}, "run_times": ["r²SCAN and HSE06 on the channel's crystal in our DFT code (8 atoms): 8 s on 16 vCPUs (Intel Xeon).", "melt, quench and vibrations of the glass with PET-MAD, 6 runs (104 atoms): 1,535 to 2,185 s each on 4 vCPUs (AMD EPYC).", "r²SCAN relaxation of the glass in our DFT code, 6 runs (104 atoms): 171 to 678 s each on 16 vCPUs (AMD EPYC, Intel Xeon).", "levels of the glass in our DFT code, once with HSE06 and twice with dielectric-dependent PBE0, 6 runs (104 atoms): 225 to 460 s each on 16 vCPUs (AMD EPYC, Intel Xeon).", "melt and quench of the insulator on the channel with PET-MAD, 10 runs (265 atoms): 949 to 1,619 s each on 16 vCPUs (AMD EPYC).", "r²SCAN relaxation of the stack in our DFT code, 10 runs (361 atoms): 207 to 441 s each on 16 vCPUs (AMD EPYC, Intel Xeon)."]}